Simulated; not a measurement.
{"formula": "RbTbSe2", "space_group": "R-3m", "property": "formation and cohesive energy", "units": {"formation energy": "eV per atom"}, "notes": ["The measured volume is a single paper's, mostly at room temperature, and other papers' can differ from it by 1 or 2%.", "These energies are for 0 K, without zero-point motion, and without spin–orbit coupling unless their method names it.", "The starting structure is a measured one from the Crystallography Open Database, with 4 atoms in the primitive cell.", "Our PAW files hold the 4f electrons of Tb in the core, as those of a trivalent ion, so its 4f moments and levels are left out unless a method treats that shell by name.", "A method without structure_from relaxed the crystal itself. Its time sums all of its runs on this crystal, with any search of magnetic orders. A method with structure_from starts from that ground state, whose runs its time leaves out, and so does one with relaxed_again_from, which then relaxes the crystal by its own method. Runs on elements and free atoms, which many crystals share, are mostly left out too. Machines differ, so like runs' times can differ severalfold. K-points are counted before symmetry."], "calculated": {"the local density approximation": [{"method": "LDA", "program": "our DFT code", "notes": ["Its PAW files were made for PBE, and in tests two programs' LDA formation energies typically differed by 0.01 eV per atom, and by 0.02 in oxides."], "values": {"formation energy": -1.774}, "volume_above_measured_percent": -5.8, "vCPU_hours": 0.022, "longest_run": "Our DFT code, LDA relaxation (4 atoms, 100 k-points, 5 steps): 9 s on 4 vCPUs (AMD EPYC)"}], "GGAs": [{"method": "AM05", "program": "VASP 6.6.1", "values": {"formation energy": -1.71}, "volume_above_measured_percent": -0.2}, {"method": "BLYP", "program": "our DFT code", "values": {"formation energy": -1.815}, "volume_above_measured_percent": 8.9, "vCPU_hours": 0.027, "longest_run": "Our DFT code, BLYP relaxation (4 atoms, 100 k-points, 6 steps): 12 s on 4 vCPUs (AMD EPYC)"}, {"method": "PBE", "program": "VASP 6.6.1", "values": {"formation energy": -1.743}, "volume_above_measured_percent": 3.4}, {"method": "PBE", "program": "our DFT code", "values": {"formation energy": -1.746}, "volume_above_measured_percent": 3.4, "vCPU_hours": 0.023, "longest_run": "Our DFT code, PBE relaxation (4 atoms, 100 k-points, 5 steps): 9 s on 4 vCPUs (AMD EPYC)"}, {"method": "PBEsol", "program": "our DFT code", "values": {"formation energy": -1.744}, "volume_above_measured_percent": -2.0, "vCPU_hours": 0.022, "longest_run": "Our DFT code, PBEsol relaxation (4 atoms, 100 k-points, 5 steps): 9 s on 4 vCPUs (AMD EPYC)"}, {"method": "PBEsol", "program": "VASP 6.6.1", "values": {"formation energy": -1.739}, "volume_above_measured_percent": -1.8}, {"method": "revPBE", "program": "our DFT code", "values": {"formation energy": -1.697}, "volume_above_measured_percent": 7.1, "vCPU_hours": 0.03, "longest_run": "Our DFT code, revPBE relaxation (4 atoms, 100 k-points, 6 steps): 13 s on 4 vCPUs (AMD EPYC)"}, {"method": "RPBE", "program": "our DFT code", "values": {"formation energy": -1.685}, "volume_above_measured_percent": 8.3, "vCPU_hours": 0.027, "longest_run": "Our DFT code, RPBE relaxation (4 atoms, 100 k-points, 6 steps): 12 s on 4 vCPUs (AMD EPYC)"}], "GGAs with dispersion forces": [{"method": "BEEF-vdW", "program": "VASP 6.6.1", "values": {"formation energy": -1.766}, "volume_above_measured_percent": 5.2}, {"method": "optB86b-vdW", "program": "VASP 6.6.1", "values": {"formation energy": -1.801}, "volume_above_measured_percent": -0.2}, {"method": "optB88-vdW", "program": "VASP 6.6.1", "values": {"formation energy": -1.847}, "volume_above_measured_percent": 1.0}, {"method": "PBE+D3", "program": "our DFT code", "values": {"formation energy": -1.774}, "volume_above_measured_percent": -1.0, "vCPU_hours": 0.024, "longest_run": "Our DFT code, PBE+D3 relaxation (4 atoms, 100 k-points, 5 steps): 9 s on 4 vCPUs (AMD EPYC)"}, {"method": "rev-vdW-DF2", "program": "VASP 6.6.1", "values": {"formation energy": -1.786}, "volume_above_measured_percent": 0.0}, {"method": "revPBE+D3", "program": "our DFT code", "values": {"formation energy": -1.769}, "volume_above_measured_percent": -1.3, "vCPU_hours": 0.036, "longest_run": "Our DFT code, revPBE+D3 relaxation (4 atoms, 100 k-points, 5 steps): 15 s on 4 vCPUs (AMD EPYC)"}, {"method": "rVV10", "program": "VASP 6.6.1", "values": {"formation energy": -1.76}, "volume_above_measured_percent": 3.1}, {"method": "vdW-DF-cx", "program": "VASP 6.6.1", "values": {"formation energy": -1.78}, "volume_above_measured_percent": -1.1}, {"method": "vdW-DF2", "program": "VASP 6.6.1", "values": {"formation energy": -1.844}, "volume_above_measured_percent": 8.9}, {"method": "vdW-DF3-opt2", "program": "VASP 6.6.1", "values": {"formation energy": -1.785}, "volume_above_measured_percent": -0.8}], "meta-GGAs": [{"method": "LAK", "program": "VASP 6.6.1", "values": {"formation energy": -1.973}, "volume_above_measured_percent": 3.8}, {"method": "MS2", "program": "VASP 6.6.1", "values": {"formation energy": -1.831}, "volume_above_measured_percent": 0.1}, {"method": "revTPSS", "program": "VASP 6.6.1", "notes": ["In our tests this functional took one or more elements, which it isn't run on, to energies that seem too low by over 0.1 eV per atom. A compound could do the same."], "values": {"formation energy": -1.823}, "volume_above_measured_percent": 1.4}, {"method": "r²SCAN", "program": "our DFT code", "values": {}, "volume_above_measured_percent": 1.6, "vCPU_hours": 0.037, "longest_run": "Our DFT code, r²SCAN relaxation (4 atoms, 100 k-points, 5 steps): 10 s on 4 vCPUs (AMD EPYC)"}, {"method": "r²SCAN", "program": "VASP 6.6.1", "values": {}, "volume_above_measured_percent": 1.7}, {"method": "r²SCAN+D3", "program": "our DFT code", "values": {}, "volume_above_measured_percent": -0.4, "vCPU_hours": 0.039, "longest_run": "Our DFT code, r²SCAN+D3 relaxation (4 atoms, 100 k-points, 5 steps): 11 s on 4 vCPUs (AMD EPYC)"}, {"method": "r²SCAN+D4", "program": "our DFT code", "values": {}, "volume_above_measured_percent": 0.6, "vCPU_hours": 0.033, "longest_run": "Our DFT code, r²SCAN+D4 single point (4 atoms, 100 k-points, spin-polarised): 8 s on 4 vCPUs (AMD EPYC)"}, {"method": "r²SCAN+rVV10", "program": "our DFT code", "values": {}, "volume_above_measured_percent": -0.3, "vCPU_hours": 0.037, "longest_run": "Our DFT code, r²SCAN+rVV10 relaxation (4 atoms, 100 k-points, 5 steps): 10 s on 4 vCPUs (AMD EPYC)"}], "hybrid functionals": [{"method": "B3LYP", "program": "our DFT code", "values": {"formation energy": -2.017}, "volume_above_measured_percent": 6.3, "vCPU_hours": 0.73, "longest_run": "Our DFT code, B3LYP relaxation (4 atoms, 49 k-points, 5 steps): 1.9 min on 16 vCPUs (Intel Xeon)"}, {"method": "HSE06", "program": "our DFT code", "values": {"formation energy": -1.949}, "volume_above_measured_percent": 1.9, "vCPU_hours": 0.4, "longest_run": "Our DFT code, HSE06 relaxation (4 atoms, 49 k-points, 3 steps): 43 s on 16 vCPUs (AMD EPYC)"}, {"method": "HSE06+D3", "program": "our DFT code", "values": {"formation energy": -2.029}, "volume_above_measured_percent": -3.9, "vCPU_hours": 0.31, "longest_run": "Our DFT code, HSE06+D3 relaxation (4 atoms, 49 k-points, 5 steps): 39 s on 16 vCPUs (AMD EPYC)"}, {"method": "HSEsol", "program": "our DFT code", "values": {"formation energy": -1.971}, "volume_above_measured_percent": -1.6, "vCPU_hours": 0.63, "longest_run": "Our DFT code, HSEsol relaxation (4 atoms, 49 k-points, 5 steps): 1.9 min on 16 vCPUs (AMD EPYC)"}, {"method": "PBE0", "program": "our DFT code", "values": {}, "volume_above_measured_percent": 1.6, "vCPU_hours": 0.45, "longest_run": "Our DFT code, PBE0 relaxation (4 atoms, 49 k-points, 2 steps): 46 s on 16 vCPUs (Intel Xeon)"}, {"method": "r²SCAN0", "program": "our DFT code", "values": {"formation energy": -2.139}, "volume_above_measured_percent": 1.2, "vCPU_hours": 0.36, "longest_run": "Our DFT code, r²SCAN0 relaxation (4 atoms, 49 k-points, 4 steps): 55 s on 16 vCPUs (Intel Xeon)"}, {"method": "r²SCANh", "program": "our DFT code", "values": {"formation energy": -2.078}, "volume_above_measured_percent": 1.4, "vCPU_hours": 0.35, "longest_run": "Our DFT code, r²SCANh relaxation (4 atoms, 49 k-points, 4 steps): 50 s on 16 vCPUs (Intel Xeon)"}]}, "without_a_value": [{"methods": ["HSE06 in VASP"], "why": "Our set-up doesn't run it."}, {"methods": ["r²SCAN in ABINIT"], "why": "Our set-up doesn't run it."}, {"methods": ["SCAN in VASP"], "why": "Our set-up doesn't run it."}, {"methods": ["r²SCAN-L in VASP"], "why": "Our set-up doesn't run it."}, {"methods": ["OFR2 in VASP"], "why": "Our set-up doesn't run it."}], "notes_on_the_results": {"notes_on_several_methods": [{"methods": ["r²SCAN", "r²SCAN+D3", "r²SCAN+D4", "r²SCAN+rVV10"]}]}}